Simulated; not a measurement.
{"formula": "Y4NiGe8", "space_group": "Pmm2", "property": "optical response and colour of a metal", "method": {"name": "r²SCAN", "program": "dft", "known_error": "In our tests on 21 metals, its reflectance near 633 nm missed the measured one by 4 percentage points in the median, but by 19 to 28 in copper, TiN and AuAl₂, and in an earlier test by 38 in VN."}, "notes": ["The spectrum is that of independent particles, without local fields or spin–orbit coupling. The free electrons' damping isn't calculated, but taken as 0.1 eV. The transitions between bands are smeared by 0.1 eV, and their lifetimes, which would smooth peaks and dips, are left out.", "A reflectance is a flat surface's at normal incidence, and the colour is that of its mirror reflection in daylight. They and ε are means over polarisations. The film is free-standing and has that mean ε, and the sunlight is AM1.5G. The sphere is far smaller than the wavelength, and a value for a range is a mean over photon energy.", "The lowest plasmon is taken as the first energy at which ε₁ rises through zero with an ε₂ under 2, or under 5 if that zero is sharp. The strongest peak of energy loss can lie far higher. Over 8 eV ε₁ often grazes zero, so the plasmon can be many eV wide, and another zero could have counted. Its energy hasn't been tested against measurement."], "values": {"unscreened_plasma_energy_of_free_electrons_eV": 4.21, "least_unscreened_plasma_energy_over_polarisations_eV": 1.9, "polarisation_of_plasmon_and_onset": "along a", "lowest_plasmon_eV": 15.74, "interband_onset_eV": null, "reflectance_percent": {"450 nm": 48, "550 nm": 49, "633 nm": 51, "650 nm": 51}, "permittivity_at_633_nm": {"ε1": 0.29, "ε2": 18}, "interband_ε2": {"0.5 eV": 61, "0.75 eV": 41, "1 eV": 26, "1.25 eV": 23, "1.5 eV": 20, "2 eV": 17, "3 eV": 13, "5 eV": 10}, "colour_CIELAB": {"L*": 76, "a*": 1, "b*": 2, "C*": 2}, "sunlight_absorbed_by_an_opaque_piece_percent": 43, "daylight_through_a_10_nm_film_percent": 27, "width_of_hyperbolic_range_eV": 0.0, "absorption_of_a_small_sphere_in_water_um2_per_um3": {"400 to 700 nm": 16, "700 to 1350 nm": 6.4}, "mean_interband_ε2_from_800_to_2500_nm": 32}, "structure": {"cell": {"a": 3.96, "b": 4.056, "c": 16.387}, "sites": [["Y", "1a", 0, 0, 0], ["Y", "1b", 0, 0.5, 0.4991], ["Y", "1c", 0.5, 0, 0.2126], ["Y", "1d", 0.5, 0.5, 0.7112], ["Ni", "1a", 0, 0, 0.791], ["Ge", "1a", 0, 0, 0.3596], ["Ge", "1a", 0, 0, 0.6497], ["Ge", "1b", 0, 0.5, 0.1579], ["Ge", "1b", 0, 0.5, 0.8651], ["Ge", "1c", 0.5, 0, 0.554], ["Ge", "1c", 0.5, 0, 0.8646], ["Ge", "1d", 0.5, 0.5, 0.0609], ["Ge", "1d", 0.5, 0.5, 0.3524]], "relaxed_in": "r²SCAN", "starting_structure": "a calculated one from the Alexandria database"}, "ground_state": {"method": "r²SCAN", "program": "dft", "energy_above_hull_meV_per_atom": 16, "magnetic_order": "none"}, "notes_on_the_results": {"notes": ["The free electrons' plasma energy is 4.21 eV (5.3 along a, 4.6 along b and 1.9 along c). The plasmon is given for light polarised along a, where the crystal conducts best. That polarisation's ε₁ first rises through zero at 2.37 eV, but with an ε₂ of 16 that is too damped to count as a plasmon. The lowest zero that is sharp, or has little loss, is the plasmon at 15.74 eV.", "For light polarised along a, the ε₂ of the transitions between bands is already over 1 at 0.3 eV, the lowest energy that is looked at, so no onset is given. A clear window, in which it stays under 1 just above the plasmon, is looked for only where the plasmon lies under 5 eV.", "At 633 nm, by axis, ε is −2.5 + 19i along a, −0.17 + 19i along b and 3.6 + 15i along c. Depending on the polarisation, it reflects 56% along a, 53% along b and 46% along c, a contrast of 10 points.", "The absorption of a small sphere of it in water has no strong, clear peak between 0.5 and 5 eV, but rises to 52 μm² per μm³ by 5 eV. The sphere's plasmon needs ε₁ near −3.5 and a small ε₂.", "From 1.62 eV to 3.23 eV, ε₁ is negative for one polarisation and positive for another, and that is the widest of several such stretches. But to count as hyperbolic it has to be larger in size than ε₂ in both, and no such range is 0.05 eV wide. Within that stretch it comes nearest at 1.79 eV, where ε is −3.4 + 21i along a, −0.16 + 18i along b and 2.5 + 15i along c."]}, "run_times": {"this_property": ["r²SCAN single point with independent-particle optics (13 atoms, 224 k-points, 112-point k-mesh for the optics, 190 bands, k·p interpolation between the k-points): 3.0 min on 4 vCPUs (AMD EPYC)."]}}